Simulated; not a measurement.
{"formula": "V6Mo5Pt", "space_group": "Immm", "property": "relaxed structure and formation energy", "method": {"name": "r²SCAN", "program": "dft", "known_error": "On alloys and other crystals with few anions or none in our tests, it missed measured formation enthalpies by 0.05 eV per atom and volumes by 1.5% on average. Its competing phases and elements may have used any of our builds. Put on one zero, their energies agreed within 0.13 meV per atom in nine of ten, but about one magnetic run in fifty ended in another state."}, "notes": ["A learned potential took the relaxation's first steps, and DFT finished it. No distortion of lower symmetry was looked for, except any that an order of spins or orbitals brings, so the crystal may be unstable against one.", "The values with spin–orbit coupling rest on a further run, with no atom moved. All the others leave it out.", "The hull is built from a list of measured and predicted phases of these elements, in the same method. Most of those were relaxed by a learned potential and then loosely by DFT, which in a few left the potential's cell as it was.", "In our tests the cohesive energies of 22 transition metals missed by 0.4 eV per atom on average, and a compound carries its elements' errors in proportion.", "The states at the Fermi level are averaged over about 0.1 eV.", "A label such as V1 counts that element's sites, in the structure's order.", "The formation energy is relative to bcc V, bcc Mo and fcc Pt.", "Our list of phases has no other structure of this formula, so none was compared."], "values": {"formation_energy_eV_per_atom": -0.25, "energy_above_hull_meV_per_atom": 4, "cohesive_energy_eV_per_atom": 5.41, "band_gap_eV": 0.0, "states_at_fermi_level_per_eV_per_atom": 0.49, "unenhanced_sommerfeld_coefficient_mJ_per_K2_per_mol_of_atoms": 1.15, "density_g_per_cm3": 9.53, "volume_Å3_per_atom": 14.23, "magnetic_order": "none", "formation_energy_with_spin_orbit_eV_per_atom": -0.252, "band_gap_with_spin_orbit_eV": 0.0, "states_at_fermi_level_with_spin_orbit_per_eV_per_atom": 0.49, "dimensions_of_bonding": 3, "is_polar": false, "nearest_neighbours_Å": {"V–Mo": 2.61, "V–Pt": 2.68}, "neighbours": {"V1": "6 Mo (2 at 2.61, 2 at 2.62 and 2 at 2.64 Å), 2 Pt at 2.68 Å and 6 V (1 at 2.93, 4 at 3.08 and 1 at 3.16 Å)", "V2": "7 Mo at 2.62 to 2.66 Å, 1 Pt at 2.69 Å and 6 V at 3.00 to 3.10 Å", "Mo1": "8 V (4 at 2.61 and 4 at 2.66 Å), 2 Pt at 3.05 Å and 4 Mo at 3.06 Å", "Mo2": "8 V (4 at 2.62 and 4 at 2.63 Å) and 6 Mo (2 at 3.05, 2 at 3.06 and 2 at 3.08 Å)", "Mo3": "8 V (2 at 2.64, 2 at 2.65 and 4 at 2.66 Å), 2 Pt at 3.02 Å and 4 Mo (2 at 3.05 and 2 at 3.08 Å)", "Pt": "8 V (4 at 2.68 and 4 at 2.69 Å) and 6 Mo (4 at 3.02 and 2 at 3.05 Å)"}, "lowest_mixture_of_other_formulas": [{"formula": "VMo2", "space_group": "I4/mmm", "share_of_atoms": 0.625, "formation_energy_eV_per_atom": -0.131, "structure_is_from": "Alexandria"}, {"formula": "V3Pt", "space_group": "Pm-3n", "share_of_atoms": 0.208, "formation_energy_eV_per_atom": -0.492, "structure_is_from": "the Materials Project"}, {"formula": "V13Pt3", "space_group": "Fm-3", "share_of_atoms": 0.167, "formation_energy_eV_per_atom": -0.419, "structure_is_from": "our own calculations"}], "energy_above_that_mixture_meV_per_atom": 4}, "structure": {"cell": {"a": 4.317, "b": 6.096, "c": 12.977}, "sites": [["V", "4g", 0, 0.2405, 0], ["V", "8l", 0, 0.2541, 0.3307], ["Mo", "2b", 0, 0.5, 0.5], ["Mo", "4i", 0, 0, 0.1676], ["Mo", "4j", 0.5, 0, 0.3373], ["Pt", "2c", 0.5, 0.5, 0]], "relaxed_in": "r²SCAN", "before_relaxation": {"source": "a calculated one from the Alexandria database", "space_group": "Immm", "cell": {"a": 4.346, "b": 6.132, "c": 13.04}, "sites": [["V", "4g", 0, 0.2395, 0], ["V", "8l", 0, 0.2546, 0.3304], ["Mo", "2b", 0, 0.5, 0.5], ["Mo", "4i", 0, 0, 0.168], ["Mo", "4j", 0.5, 0, 0.3376], ["Pt", "2c", 0.5, 0.5, 0]]}}, "notes_on_the_results": {"notes": ["The relaxed crystal is itself among the listed phases, one from Alexandria.", "No lower state came from starting with parallel or opposed spins."]}, "run_times": {"relaxation_and_ground_state": ["The learned potential PET-OMat, first guess at the structure, which DFT may not use (12 atoms): 10 s on 4 vCPUs (AMD EPYC).", "r²SCAN single point, 7 runs (12 atoms): from 14 s (192 k-points, light settings) to 43 s (192 k-points, spin-polarised, light settings) on 4 vCPUs (AMD EPYC), summing to 3.3 min.", "r²SCAN single point, 3 runs: from 12 s (12 atoms, 540 k-points) to 20 s (24 atoms, 96 k-points, spin-polarised, light settings) on 16 vCPUs (AMD EPYC), summing to 51 s.", "r²SCAN relaxation, 2 runs (12 atoms): 10 s (240 k-points, 5 steps) and 15 s (540 k-points, 4 steps) on 16 vCPUs (AMD EPYC).", "r²SCAN single point with band energies (12 atoms, 243 k-points, bands at 220 k-points): 16 s on 16 vCPUs (AMD EPYC).", "r²SCAN single point with density of states (12 atoms, 135 k-points, 1,080-point k-mesh for the density of states): 13 s on 16 vCPUs (AMD EPYC).", "r²SCAN+SOC single point with density of states (12 atoms, 135 k-points, 1,080-point k-mesh for the density of states): 43 s on 16 vCPUs (AMD EPYC).", "Together these used 53 vCPU-minutes."]}}